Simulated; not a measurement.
{"formula": "SrCo2Fe(PO4)3", "space_group": "Imma", "property": "effective masses", "method": {"name": "r²SCAN+U without spin–orbit coupling or phonons, as the bare bands' conductivity masses, averaged over each edge's carriers at 300 K", "program": "The DFT code and BoltzTraP2 26.3.1"}, "notes": ["A carrier's mass is the harmonic mean over directions.", "The distance to the next band is the least at one k-point, among the states within 0.1 eV of the edge.", "The moments are held in their order, which a real crystal may have lost at 300 K. Another order, even of nearly the same energy, can halve or double a heavy mass.", "Values are capped at 50 mₑ. A heavier mass is only rough, and the interpolation's noise can make it far too light.", "These masses can depend strongly on the U, and with the same U two codes differed by a quarter in one of our tests. Real carriers in such a crystal may hop as small polarons, which are left out.", "The remaining notes are on the crystal's structure and ground state.", "In our tests on oxides, the gap in r²SCAN with a U missed measured ones by 0.5 eV on average, and was about as often too wide as too narrow.", "r²SCAN+U can choose the wrong magnetic order, or give one to a crystal that really has none."], "caution": "Some of these results are doubtful; see the notes after them.", "structure": {"cell": {"a": 10.425, "b": 13.293, "c": 6.563}, "sites": [["Sr", "4e", 0, 0.25, 0.4041], ["Co", "8g", 0.25, 0.6329, 0.25], ["Fe", "4a", 0, 0, 0], ["P", "4e", 0, 0.25, 0.9102], ["P", "8g", 0.25, 0.0722, 0.25], ["O", "8h", 0, 0.1564, 0.046], ["O", "8i", 0.1172, 0.25, 0.765], ["O", "16j", 0.1386, 0.0043, 0.7957], ["O", "16j", 0.2105, 0.1359, 0.4323]], "relaxed_in": "r²SCAN+U (U = 2.3 eV on Co and 2.5 eV on Fe)", "starting_structure": "a calculated one from the Materials Cloud three-dimensional crystals database, as copied in the data set Massive Atomic Diversity"}, "values": {"electron_mass_mₑ": 39, "electron_masses_by_direction_mₑ": {"along a": 20, "along c": 35, "along b": "over 50"}, "electron_density_of_states_mass_mₑ": 18, "effective_density_of_conduction_states_at_300_K_per_cm3": 1.9e+21, "distance_to_the_next_conduction_band_of_its_spin_eV": 0.0, "hole_mass_mₑ": 4.4, "hole_masses_by_direction_mₑ": {"along c": 2.1, "along a": 5.0, "along b": "over 50"}, "hole_density_of_states_mass_mₑ": 4.0, "effective_density_of_valence_states_at_300_K_per_cm3": 2e+20, "distance_to_the_next_valence_band_of_its_spin_eV": 0.0}, "ground_state": {"method": "r²SCAN+U", "program": "dft", "energy_above_hull_meV_per_atom": 0, "magnetic_order": "antiferromagnetic"}, "notes_on_the_results": {"notes": ["Electrons: 20.3 mₑ along a, 35.3 along c and over 3600 along b, with a harmonic mean of 38.5. Their density-of-states mass, with all bands and valleys, is 18.0 mₑ. At the edge's own wavevector, the next band of its spin lies 0.05 eV higher. Among the states within 0.1 eV of the edge, that vertical distance falls to zero.", "Holes: 2.09 mₑ along c, 5.00 along a and 100 along b, with a harmonic mean of 4.35. Their density-of-states mass, with all bands and valleys, is 3.96 mₑ. At the edge's own wavevector, the next band of its spin lies 0.15 eV lower. Among the states within 0.1 eV of the edge, that vertical distance falls to zero.", "The magnetic cell is twice as large as the crystal's primitive cell. That folds the bands, so the next band can be the same one, brought from another wavevector."], "on_the_method": {"known_error": "We have no test on magnets or on bands as narrow as its electrons' and holes', whose masses depend strongly on the functional and the U, and whose real carriers often hop as small polarons."}}, "run_times": {"this_property": ["r²SCAN+U single point with band energies, 8 runs (76 atoms, 48 k-points, spin-polarised): from 57 s (bands at 2 k-points) to 6.2 min (bands at 160 k-points) on 16 vCPUs (AMD EPYC), summing to 31 min.", "BoltzTraP2, band interpolation and Boltzmann transport (76 atoms, 24 bands, 155 irreducible k-points): 5 s on 4 vCPUs (AMD EPYC).", "Together these used 8.4 vCPU-hours."]}}